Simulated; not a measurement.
{"formula": "Li2Ba2PtO6", "space_group": "R-3m", "property": "magnetic ground state among collinear orders", "method": {"name": "r²SCAN", "program": "dft", "known_error": "On oxides and halides that come out as metals without a U in our tests, it told rightly whether a magnet has a net moment or is an antiferromagnet in 25 of 44, and gave moments to 32 of 38 that have no magnetic order. Its competing phases and elements may have used any of our builds. Put on one zero, their energies agreed within 0.13 meV per atom in nine of ten, but about one magnetic run in fifty ended in another state."}, "notes": ["The moments are spins alone, and a site's is that within a sphere whose radius is about 0.4 of its atom's shortest bond.", "The values with spin–orbit coupling rest on a further run, with no atom moved and the spins started along c. All the others leave it out.", "Without a U, r²SCAN can turn an insulating oxide or halide with moments into a metal.", "The magnetic orders were compared without spin–orbit coupling, which is strong on Pt, and can change which is lowest.", "r²SCAN can give a metal moments that are too large, or that the real one lacks, and can choose the wrong order."], "caution": "Some of these results are doubtful; see the notes after them.", "values": {"magnetic_order": "ferromagnetic", "kind_of_order_is_decided_in_this_method": true, "net_moment_μB_per_formula_unit": 2.0, "magnetisation_T": 0.16, "site_moments_μB": {"Pt": 0.61, "O": 0.17}, "spin_polarisation_at_fermi_level_percent": -100, "whole_band_gap_of_the_insulating_spin_eV": 3.14, "with_spin_orbit": {"sizes_of_spin_moments_μB": {"Pt": 0.51, "O": 0.13}, "net_spin_moment_μB_per_formula_unit": 1.64}, "without_it_on_the_same_k_points": {"sizes_of_spin_moments_μB": {"Pt": 0.61, "O": 0.17}, "net_spin_moment_μB_per_formula_unit": 2.0}, "list_of_orders": [{"order": "parallel spins", "energy_meV_per_magnetic_atom": 0}, {"order": "spins opposed in none of the Pt–Pt pairs at 5.77 Å and half at 6.07 Å", "energy_meV_per_magnetic_atom": 9.2}, {"order": "spins opposed in none of the Pt–Pt pairs at 5.77 Å and all at 6.07 Å", "energy_meV_per_magnetic_atom": 16.2}, {"order": "spins opposed in 2/3 of the Pt–Pt pairs at 5.77 Å and 1/3 at 6.07 Å", "energy_meV_per_magnetic_atom": 48}]}, "structure": {"cell": {"a": 5.77, "c": 15.206}, "sites": [["Li", "6c", 0, 0, 0.4242], ["Ba", "6c", 0, 0, 0.2328], ["Pt", "3a", 0, 0, 0], ["O", "18h", 0.1563, 0.8437, 0.0763]], "relaxed_in": "r²SCAN", "starting_structure": "a calculated one from the Alexandria database"}, "ground_state": {"method": "r²SCAN", "program": "dft", "energy_above_hull_meV_per_atom": 54}, "notes_on_the_results": {"notes": ["By their coarse meshes of k-points, the list's energies can be several meV off.", "The polarisation is averaged over about 0.1 eV, and is negative since it favours the minority spin.", "This is the lowest state found from eight collinear starts. The list's distances and energies, per Pt, are from rougher runs with fewer k-points, on the structure relaxed from parallel spins. With the two compared states relaxed and with the full k-points, the best other state of short period (spins opposed in none of the pairs at 5.77 Å and all at 6.07 Å) lies 15.7 meV per Pt higher. An order that turns over less often, as with two layers up and two down, or unevenly, as with one spin in four, lies closer to parallel spins, at +8.5 meV per Pt with the full k-points, but isn't counted as the best other state. The list leaves out further states, from +67 up.", "It is a half-metal, with its gap in the majority spin.", "Spin–orbit coupling takes the ground state's density of states at the Fermi level from 0.35 to 0.26 per eV per atom.", "By the formula's charges, its Pt has four 5d electrons, and in an octahedron spin–orbit coupling usually leaves such an ion with no moment (J = 0). So the real crystal may well have no moments on Pt, and no order of them. In our tests K₂OsBr₆ and Ba₂YIrO₆ kept their moments even with the coupling, though both are really non-magnetic (Warzanowski et al., doi:10.1103/PhysRevB.108.125120, 2023; and Hammerath et al., arXiv:1707.06027, 2017)."]}}